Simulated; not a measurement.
{"formula": "CdTe", "space_group": "P6_422", "property": "point defect", "of": {"defect": "Ag on Cd's site"}, "method": {"name": "HSE06 supercell at one k-point, with the atoms held where r²SCAN+rVV10 left them after a search in PBEsol, and corrected for its size", "program": "VASP 6.6.1, with our DFT code for the band gap and the permittivities, and pydefect 0.10.1 for the correction"}, "notes": ["Charges from +1 to −3 were calculated, in a supercell of 54 atoms whose images lie 13.0 Å apart. There, at one mean-value k-point, away from Γ, VASP relaxed 15 defect structures with PBEsol, and then, with r²SCAN+rVV10, the best at each charge that the defect held. A relaxation stops, often at its first step in the second functional, once it is predicted to gain under 4 meV more in the first or 8 meV in the second, and that gain is counted. One that runs out of steps may have up to 50 meV left. The size correction (after Kumagai and Oba) uses a static permittivity of 17.2 to 17.9 by axis.", "Where Ag has a partly filled d or f shell, its levels are less sure, since its structures and spins come from semilocal functionals, and a hybrid too can misplace such a shell.", "Only the nearest neighbours are listed, so longer bonds may be left out.", "The remaining notes are on the crystal's structure and ground state.", "A real form can lie above another if it is made at high pressure or temperature. DFT can also misrank two forms, as r²SCAN puts rutile above anatase, and hcp Co above bcc.", "Without spin–orbit coupling, a narrow gap in r²SCAN+rVV10 of a compound of Sb, Te, Hg or Tl can be too wide as well as too narrow."], "caution": "Some of these results are doubtful; see the notes after them.", "structure": {"cell": {"a": 4.526, "c": 10.426}, "sites": [["Cd", "3c", 0.5, 0, 0], ["Te", "3d", 0.5, 0, 0.5]], "relaxed_in": "r²SCAN+rVV10", "starting_structure": "a calculated one from the Materials Project"}, "values": {"host_band_gap_eV": 0.92, "stable_charges": [0, -1], "transition_levels": [{"charges": "0/-1", "above_valence_band_eV": null, "below_conduction_band_eV": null}]}, "ground_state": {"method": "r²SCAN+rVV10", "program": "our DFT code", "energy_above_hull_meV_per_atom": 72, "magnetic_order": "none"}, "notes_on_the_results": {"notes": ["VASP then ran HSE06 on two of the defect's structures and on the perfect cell, with the atoms held. Those are the states that were stable in r²SCAN or might become so, with any other spin that lay lowest in PBEsol but that neither of the two could hold, and the hybrid hasn't tested any other charge. The valence-band top is the perfect cell's highest level, moved by r²SCAN's step from its k-point to the true top, and the gap of 0.9 eV is HSE06's by our DFT code. These values leave out spin–orbit coupling, which narrows the ground state's gap by 0.09 eV.", "A carrier is widely spread in the hybrid. In so small a cell its exchange with itself and the size correction then make its level too deep, so that isn't settled. In our tests such acceptors came out 0.15 to 0.35 eV deeper than measured.", "As the Fermi level rises through the gap, the defect's charge goes from 0 to −1. (0/−1) isn't settled, and came out 0.11 eV above the valence-band top and 0.81 eV below the conduction-band bottom. No positive state was found to be stable in the gap.", "Counting from the valence-band top, the study from r²SCAN+rVV10's energies, in the same gap, has (0/−1) shallow, about 0.014 eV from the valence-band top by a hydrogen-like model.", "At a charge of −1, it has 4 Te at 2.78 Å, where Cd had 4 Te at 2.85 Å. At a charge of 0, with one unpaired electron, it has 4 Te at 2.78 Å, where Cd had 4 Te at 2.85 Å.", "At a charge of 0 a carrier has a wide orbital, which in so small a cell gains up to 0.08 eV too much by exchange with itself, so it may be bound that much less.", "The remaining notes are on the crystal's structure and ground state.", "The crystal's relaxation began in space group P3_121 with 6 atoms in the primitive cell, and ended within 0.03 Å of the higher symmetry of space group P6_422.", "The crystal lies 72 meV per atom above another structure of this formula, a measured one (COD 9008840) in space group F-43m."], "on_the_method": {"known_error": "Only two deep acceptors' levels were checked, which were 0.06 and 0.13 eV deeper than measured."}}, "run_times": {"this_property": ["Our DFT code, r²SCAN single point, 2 runs (6 atoms): 9 s (75 k-points) and 12 s (243 k-points) on 4 vCPUs (AMD EPYC).", "Our DFT code, r²SCAN single point with band energies, 2 runs (6 atoms, 144 k-points): 11 s (bands at 6 k-points) and 19 s (bands at 70 k-points) on 4 vCPUs (AMD EPYC).", "Our DFT code, HSE06 single point with band energies (6 atoms, 72 k-points, bands at 1 k-point): 45 s on 16 vCPUs (AMD EPYC).", "Our DFT code, r²SCAN single point with band energies (6 atoms, 144 k-points, bands at 4 k-points): 11 s on 4 vCPUs (AMD EPYC).", "Our DFT code, r²SCAN DFPT Γ-point phonons, permittivity and Born charges with their ground state (6 atoms, 144 k-points, further k-points of its own for the field's response): 56 s on 16 vCPUs (AMD EPYC).", "pydefect, finite-size charge corrections, 15 runs: 2 to 3 s each on 4 vCPUs (AMD EPYC), summing to 39 s.", "Its runs, timed or not, include those on the perfect crystal, and the semilocal search for the defect's structures."]}}